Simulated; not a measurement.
{"formula": "Ta3Ga2", "space_group": "P4/mbm", "property": "surface energy and work function", "of": {"face": "(1 1 0)", "terminations": ["Ta2Ga2, with Ga at 1.22 Å beneath it as cut", "Ga, with Ta at 0.48 Å beneath it as cut"]}, "method": {"name": "r²SCAN on a slab", "program": "dft", "known_error": "In our r²SCAN tests, work functions were 0.2 eV too low on average and up to 0.7 (37 faces of 16 crystals), and five elements' mean surface energies within 21% of measurement; compounds' are untested."}, "notes": ["The surface stress is rough: in our test on one face of a metal, it went from 0.8 to 1.9 N/m with the mesh and the thickness.", "The cut breaks 29.5 Ta–Ga (2.71 to 2.73 Å), 23.6 Ta–Ta (3.07 to 3.58 Å) and 3.0 Ga–Ga (2.44 Å) bonds per nm², for the two new faces together.", "The slab's two sides differ, so its energy and stress are their means, and any pair of numbers is in the order of the terminations.", "The slab is bare and stoichiometric. A learned potential (PET-OMat) chose its cut and starting positions, from which r²SCAN relaxed it, with its middle held. A reconstruction may have been missed, and no other thickness was tried.", "The values leave out spin–orbit coupling."], "structure": {"cell": {"a": 6.854, "c": 3.495}, "sites": [["Ta", "2a", 0, 0, 0], ["Ta", "4h", 0.1753, 0.6753, 0.5], ["Ga", "4g", 0.3744, 0.8744, 0]], "relaxed_in": "r²SCAN", "starting_structure": "a calculated one from the Materials Project", "slab": {"atoms": 30, "thickness_A": 14.5, "surface_cell": {"a": 3.5, "b": 9.69, "gamma": 90.0}}}, "values": {"mean_surface_energy_J_per_m2": 2.77, "work_function_eV": [4.58, 4.28], "mean_tensile_surface_stress_averaged_over_directions_N_per_m": 2.1, "outer_atoms_move_out_from_slab_middle_A": [{"Ga": 0.2, "Ta": -0.36}, {"Ga": 0.05}]}, "ground_state": {"method": "r²SCAN", "program": "dft", "energy_above_hull_meV_per_atom": 0, "magnetic_order": "none"}, "notes_on_the_results": {"notes": ["Another cut of this face gives 2.83 J/m²."]}, "run_times": {"this_property": ["The learned potential PET-OMat, first guess at the structure, which DFT may not use (10 atoms): 9 s on 4 vCPUs (AMD EPYC).", "The learned potential PET-OMat, screening and relaxations of candidate slabs, 3 runs (at most 112 atoms): from 39 s (1 face) to 3.1 min (11 faces) on 16 vCPUs (AMD EPYC), summing to 4.6 min.", "r²SCAN relaxation in a fixed cell (50 atoms, 20 k-points, cell with vacuum, 6 steps): 7 s on one H100 GPU.", "r²SCAN relaxation in a fixed cell, 5 runs (cell with vacuum): from 43 s (20 atoms, 66 k-points, 6 steps) to 4.7 min (100 atoms, 12 k-points, 6 steps) on 16 vCPUs (AMD EPYC), summing to 7.7 min.", "r²SCAN single point, 9 runs: from 17 s (10 atoms, 1,280 k-points) to 2.4 min (50 atoms, 48 k-points, cell with vacuum) on 16 vCPUs (AMD EPYC), summing to 7.7 min.", "r²SCAN single point (10 atoms, 1,392 k-points): 1.8 min on 4 vCPUs (Intel Xeon 6975P-C).", "r²SCAN single point (100 atoms, 24 k-points, cell with vacuum): 8 s on one H100 GPU.", "Together these used 5.5 vCPU-hours and 15 s of an H100.", "These runs were for 6 cuts of its faces together."]}}